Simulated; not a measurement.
{"formula": "KPuBr6", "space_group": "R-3", "property": "effective masses", "method": {"name": "r²SCAN+rVV10 without spin–orbit coupling or phonons, as the bare bands' conductivity masses, averaged over each edge's carriers at 300 K", "program": "The DFT code and BoltzTraP2 26.3.1"}, "notes": ["A carrier's mass is the harmonic mean over directions.", "The distance to the next band is the least at one k-point, among the states within 0.1 eV of the edge.", "The masses are averaged over magnetic domains.", "The moments are held in their order, which a real crystal may have lost at 300 K. Another order, even of nearly the same energy, can halve or double a heavy mass.", "Values are capped at 50 mₑ. A heavier mass is only rough, and the interpolation's noise can make it far too light.", "In reality an actinide's 5f bands are much changed by spin–orbit coupling and by correlation, which are left out, so the figures for any edge that is made of them are only a rough guide.", "The remaining notes are on the crystal's structure and ground state.", "A partly filled 5f shell has several states in r²SCAN, and a calculation can end in one that is up to 0.1 eV per atom above the lowest, with another gap and another ranking of the magnetic orders.", "r²SCAN puts the filled 5f levels of plutonium too high and the empty ones too low, so the real gap may be much wider than r²SCAN's, as it was by 1.5 to 2 eV in our tests of three dioxides.", "r²SCAN+rVV10 can choose the wrong magnetic order, or give one to a crystal that really has none."], "caution": "Some of these results are doubtful; see the notes after them.", "values": {"electron_mass_mₑ": "over 50", "electron_masses_by_direction_mₑ": {"in the ab plane": "over 50", "along c": "over 50"}, "electron_density_of_states_mass_mₑ": 26, "effective_density_of_conduction_states_at_300_K_per_cm3": 3.4e+21, "distance_to_the_next_conduction_band_of_its_spin_eV": 0.07, "hole_mass_mₑ": 9.2, "hole_masses_by_direction_mₑ": {"in the ab plane": 8.4, "along c": 11}, "hole_density_of_states_mass_mₑ": 9.5, "effective_density_of_valence_states_at_300_K_per_cm3": 7.3e+20, "distance_to_the_next_valence_band_of_its_spin_eV": 0.0}, "structure": {"cell": {"a": 7.091, "c": 19.632}, "sites": [["K", "3a", 0, 0, 0], ["Pu", "3b", 0, 0, 0.5], ["Br", "18f", -0.002, 0.3907, 0.0887]], "relaxed_in": "r²SCAN+rVV10", "starting_structure": "a calculated one from the Alexandria database"}, "ground_state": {"method": "r²SCAN+rVV10", "program": "dft", "energy_above_hull_meV_per_atom": 89, "magnetic_order": "antiferromagnetic"}, "notes_on_the_results": {"notes": ["Electrons: 690 mₑ in the ab plane and 550 along c, with a harmonic mean of 640. Their density-of-states mass, with all bands and valleys, is 26.3 mₑ. At the edge's own wavevector, the next band of its spin lies 0.08 eV higher. Among the states within 0.1 eV of the edge, that vertical distance falls to about 0.07 eV.", "The gap of these bands, 0.85 eV, is well under HSE06's, 1.50, so their edges may be other states than the real ones, or have other shapes.", "The magnetic cell is twice as large as the crystal's primitive cell. That folds the bands, so the next band can be the same one, brought from another wavevector.", "The remaining notes are on the crystal's structure and ground state.", "The ground state's moments on plutonium are the spins alone, without the orbital moments that spin–orbit coupling brings. The real moments on plutonium, and their order, may be quite different, or they may vanish."], "on_the_method": {"known_error": "We have no test on magnets or on bands as narrow as its electrons' and holes', whose masses depend strongly on the functional, and whose real carriers often hop as small polarons."}}, "run_times": {"this_property": ["r²SCAN+rVV10 single point with band energies, 6 runs (16 atoms, 100 k-points, spin-polarised): from 96 s (bands at 2 k-points) to 3.6 min (bands at 320 k-points) on 16 vCPUs (Intel Xeon), summing to 18 min.", "BoltzTraP2, band interpolation and Boltzmann transport (16 atoms, 26 bands, 325 irreducible k-points): 14 s on 4 vCPUs (AMD EPYC).", "Together these used 4.7 vCPU-hours."]}}